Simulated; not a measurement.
{"formula": "YZr", "space_group": "Pmmn", "property": "magnetic ground state among collinear orders", "method": {"name": "r²SCAN", "program": "dft", "known_error": "On metals with no moment on V to Ni or in an f shell in our tests, it told rightly whether a magnet has a net moment or is an antiferromagnet in 4 of 7, gave moments to 7 of 18 that have no magnetic order, and made weak magnets' moments several times too large. Its competing phases and elements may have used any of our builds. Put on one zero, their energies agreed within 0.13 meV per atom in nine of ten, but about one magnetic run in fifty ended in another state."}, "notes": ["The moments are spins alone, and a site's is that within a sphere whose radius is about 0.4 of its atom's shortest bond.", "A label such as Y1 counts that element's sites, in the structure's order.", "The polarisation is averaged over about 0.1 eV."], "caution": "Some of these results are doubtful; see the notes after them.", "structure": {"origin_choice": 2, "cell": {"a": 3.401, "b": 5.375, "c": 12.142}, "sites": [["Y", "2a", 0.25, 0.25, 0.0583], ["Y", "2b", 0.25, 0.75, 0.2236], ["Zr", "2a", 0.25, 0.25, 0.5341], ["Zr", "2b", 0.25, 0.75, 0.6836]], "relaxed_in": "r²SCAN", "starting_structure": "a calculated one from the Open Quantum Materials Database"}, "values": {"magnetic_order": "ferromagnetic", "kind_of_order_is_decided_in_this_method": false, "net_moment_μB_per_formula_unit": 0.18, "magnetisation_T": 0.037, "site_moments_μB": {"Y1": 0.13, "Y2": 0.04}, "spin_polarisation_at_fermi_level_percent": 5, "list_of_orders": [{"order": "parallel spins", "energy_meV_per_magnetic_atom": 0}, {"order": "no moments", "energy_meV_per_magnetic_atom": 3.5}]}, "ground_state": {"method": "r²SCAN", "program": "dft", "energy_above_hull_meV_per_atom": 88}, "notes_on_the_results": {"notes": ["By their coarse meshes of k-points, the list's energies can be several meV off.", "Another structure of this formula, one from OQMD in space group Pbcm, lies 23 meV per atom below the crystal.", "The magnetic order is undecided, since the lowest states are too close to rank with confidence. The values are for one of them. DFT often gives a metal weak moments that the real one lacks, so this one's may not be real.", "This is the lowest state found from 11 collinear starts. The list's distances and energies, per magnetic atom, are from rougher runs with fewer k-points, on the structure relaxed from parallel spins. With the full k-points, and relaxed only where that promised a gain, the best other state lies 2.2 meV per magnetic atom higher. The atoms that count as magnetic here are half of the Y."]}}